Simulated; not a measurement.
{"formula": "LaGa2", "space_group": "P6/mmm", "property": "electric field gradients and quadrupole couplings", "method": {"name": "r²SCAN", "program": "dft", "known_error": "In our tests on 74 crystals, 83 quadrupole couplings of various elements lay typically 10% from the measured ones, and within 25% four times in five, though small ones can be far off."}, "notes": ["The gradients are for atoms at rest. Vzz is the tensor's principal value of largest size. A coupling is the size of eQVzz/h, for the isotope's tabulated quadrupole moment Q (Stone, IAEA, INDC(NDS)-0833, 2021)."], "caution": "Some of these results are doubtful; see the notes after them.", "values": {"sites": {"La": {"Vzz_1e21_V_per_m2": 3.88, "asymmetry": 0.0, "isotope": "139La", "quadrupole_coupling_size_MHz": 19.3, "highest_NQR_line_MHz": 4.14}, "Ga": {"Vzz_1e21_V_per_m2": -0.21, "asymmetry": 0.0, "Vzz_axis": "along c", "isotope": "69Ga", "quadrupole_coupling_size_MHz": 0.867, "highest_NQR_line_MHz": 0.434}}}, "structure": {"cell": {"a": 4.296, "c": 4.49}, "sites": [["La", "1a", 0, 0, 0], ["Ga", "2d", "1/3", "2/3", 0.5]], "relaxed_in": "r²SCAN", "starting_structure": "a measured one from the Crystallography Open Database"}, "ground_state": {"method": "r²SCAN", "program": "dft", "energy_above_hull_meV_per_atom": 0, "magnetic_order": "none"}, "notes_on_the_results": {"notes": ["By Löwdin's projections, Ga's p orbital along the axis of Vzz holds 0.86 electrons, and the two across it 0.75 each on average. These counts move charge from anions to cations, so they compare only between sites with like neighbours, and to about 0.03 electron. So small an imbalance says little about the gradient.", "At La, a coarser mesh of k-points may change the gradient by up to a quarter, or by 0.04 × 10²¹ V/m² where it is small."]}, "run_times": {"this_property": ["r²SCAN single point with electric field gradients (3 atoms, 16,900 k-points): 17 s on 16 vCPUs (Intel Xeon).", "r²SCAN single point with electric field gradients (3 atoms, 6,498 k-points): 9 s on 4 vCPUs (AMD EPYC).", "r²SCAN single point (3 atoms, 3,840 k-points): 12 s on 4 vCPUs (AMD EPYC).", "Together these used 5.9 vCPU-minutes."]}}